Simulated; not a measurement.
{"material": "amorphous Si₇₁La₂₀B₉ oxynitride with 11% N", "family": "silicate glasses and oxynitrides", "design": {"base": "Si", "second": "La", "second_percent": 20, "third": "B", "third_percent": 9, "fourth": null, "fourth_percent": 0, "nitrogen": 11}, "nominal_atomic_percent": {"B": 3.26, "La": 7.25, "N": 7.01, "O": 56.73, "Si": 25.74}, "method": "One cell of this glass, which learned potentials quenched from the melt and DFT then relaxed. One cell's values scatter about the glass's. Springs kept the hot anions from pairing. So fast a quench leaves more disorder than a real glass has, and the composition may really crystallise or unmix. VASP then calculated the cells in r²SCAN+rVV10 at one k-point, without spin. A cell counts as relaxed if no force is over 0.15 eV/Å. A learned potential proposes how the ions follow a strain or a field, and directions in which it slides are pinned. That can leave one cell's modulus a fifth too high. The moduli are Voigt's averages, an upper bound. Neighbours are counted within 1.32 times the cation's usual distance to its three nearest anions, and their means are over the cations. The mean bond length averages each kind of bond's median. The formation energy is from the elements' crystals and molecules, whose runs had their own cutoff and k-meshes, with no correction. The electrons' responses are plain r²SCAN's. The spectrum is of independent electrons on a finer mesh, with the empty bands raised by HSE06's shift. Tauc's line is fitted where α is 30,000 to 200,000 per cm, and no gap is given where it ends well below the cells' lowest transitions. The index is at 633 nm, from ε∞ in a finite field, with that spectrum's dispersion.", "check_against_measurements": {"summary": "Against measurements on dense films and bulk glasses of oxides and oxynitrides, this method's mean error, and its root-mean-square error in a change, were: density 1% low and 5% (45 cases); Young's modulus 18% low and 21% (29 cases); index 1% high and 3% (34 cases); dielectric constant κ 3% low and 37% (76 cases); Tauc gap 13% low and 23% (31 cases, and 1 with no value). Over amorphous materials of all sorts, they were 1% high and 2% for 50 bond lengths, and 1% high and 13% for 53 coordination numbers. No formation energy or thermal conductivity was compared.", "properties": {"density": {"bar": "met", "least_change_taken_as_resolved": "12%"}, "Young's modulus": {"bar": "missed, with an error in a change of 21% (23% among films), against a bar of 11% and 64% for predicting no change", "least_change_taken_as_resolved": "26%"}, "refractive index": {"bar": "missed, with an error in a change of 4.1% among films, against a bar of 3.5% and 19% for predicting no change", "least_change_taken_as_resolved": "7%"}, "dielectric constant κ": {"bar": "missed, with an error in a change of 37% (45% among films), against a bar of 15% and 90% for predicting no change", "least_change_taken_as_resolved": "57%"}, "Tauc gap": {"bar": "missed, with an error in a change of 23%, against a bar of 9% and 39% for predicting no change", "least_change_taken_as_resolved": "26%"}, "mean bond length": {"bar": "missed, with an error in a change of 2.7% among films, against a bar of 2% and 22% for predicting no change", "least_change_taken_as_resolved": "4%"}, "mean coordination number": {"bar": "missed, with an error in a change of 13% (15% among films), against a bar of 10% and 69% for predicting no change", "least_change_taken_as_resolved": "17%"}}}, "caution": "Some of these results are doubtful; see the notes after them.", "atoms_in_the_cell": {"B": 3, "La": 8, "N": 7, "O": 58, "Si": 26}, "density_g_per_cm3": 3.551, "youngs_modulus_gpa": 94.111, "mean_coordination": 4.676, "mean_bond_length_angstrom": 1.94, "formation_energy_ev_per_atom": -2.907, "bulk_modulus_gpa": 67.367, "shear_modulus_gpa": 37.134, "failures": [], "structure_from_the_learned_potential": {"cubic_cell_side_angstrom": 11.054, "positions_angstrom": {"B": [[0.899, 5.799, 0.632], [1.322, 1.976, 3.254], [8.223, 8.066, 3.292]], "La": [[5.357, 2.243, 9.845], [9.632, 2.923, 6.319], [0.975, 8.065, 9.52], [3.225, 7.847, 4.502], [11.036, 9.842, 3.764], [7.917, 0.999, 3.351], [6.009, 6.249, 1.484], [3.588, 0.385, 1.845]], "N": [[9.745, 8.338, 8.975], [0.096, 5.045, 5.441], [9.34, 3.766, 10.848], [6.586, 3.747, 0.829], [2.238, 9.607, 8.302], [4.1, 9.357, 6.235], [8.41, 9.508, 6.811]], "O": [[2.028, 0.742, 6.642], [2.125, 4.985, 3.489], [8.941, 7.464, 0.326], [7.062, 7.53, 2.98], [4.871, 6.837, 10.308], [0.928, 7.733, 4.947], [7.515, 2.909, 5.278], [9.475, 7.666, 2.819], [6.423, 10.502, 5.145], [8.384, 9.084, 4.225], [6.293, 4.366, 3.416], [2.976, 5.201, 6.723], [5.519, 0.14, 0.104], [1.955, 4.872, 0.89], [8.38, 5.43, 1.75], [0.96, 0.521, 0.547], [4.8, 9.045, 8.997], [9.586, 1.051, 10.62], [1.038, 0.87, 9.012], [9.633, 0.346, 5.111], [8.637, 2.809, 2.325], [3.306, 8.899, 0.204], [7.849, 9.789, 10.498], [10.992, 10.319, 7.075], [2.855, 6.235, 8.979], [7.681, 7.056, 7.86], [10.938, 5.88, 1.641], [4.302, 0.314, 8.007], [0.405, 2.845, 3.865], [7.494, 2.16, 9.372], [1.545, 7.17, 0.582], [10.427, 9.614, 0.049], [3.78, 7.14, 2.213], [5.404, 1.848, 2.629], [5.867, 8.677, 0.504], [3.127, 1.534, 10.748], [6.462, 7.904, 5.73], [9.108, 1.104, 7.483], [6.978, 5.383, 5.902], [4.335, 0.944, 5.408], [4.253, 9.931, 3.673], [0.302, 5.592, 10.354], [7.219, 10.418, 1.985], [4.922, 3.948, 5.454], [3.763, 2.68, 7.369], [1.46, 0.665, 3.418], [1.959, 8.961, 2.542], [9.761, 7.255, 6.361], [9.987, 3.113, 8.691], [2.321, 3.242, 5.312], [9.957, 0.051, 2.137], [0.978, 4.278, 8.387], [4.244, 4.201, 1.936], [4.853, 4.414, 9.259], [0.986, 6.746, 7.372], [5.165, 6.485, 7.615], [0.852, 2.942, 10.56], [2.275, 2.596, 2.396]], "Si": [[3.851, 9.742, 7.858], [0.145, 6.659, 5.905], [5.678, 3.364, 2.198], [1.555, 1.52, 10.419], [2.635, 4.199, 2.136], [9.482, 10.861, 6.673], [9.13, 8.805, 10.445], [8.313, 3.851, 1.138], [8.982, 2.401, 9.864], [7.373, 9.235, 5.509], [2.634, 7.984, 1.453], [4.69, 8.463, 10.476], [8.96, 8.04, 7.566], [3.54, 3.786, 6.198], [9.512, 6.579, 1.577], [4.765, 10.436, 5.116], [6.479, 4.1, 5.021], [3.574, 1.165, 6.818], [10.94, 4.04, 9.831], [6.547, 6.665, 6.797], [10.416, 0.13, 0.6], [1.872, 5.478, 7.898], [6.673, 10.157, 0.537], [4.483, 5.903, 8.996], [1.288, 10.891, 7.791], [1.162, 4.163, 4.549]]}}, "structure_relaxed_by_dft": {"cubic_cell_side_angstrom": 11.069, "positions_angstrom": {"B": [[0.903, 5.808, 0.63], [1.317, 1.974, 3.265], [8.22, 8.074, 3.301]], "La": [[5.356, 2.243, 9.863], [9.644, 2.961, 6.342], [0.981, 8.093, 9.529], [3.244, 7.873, 4.492], [11.036, 9.839, 3.758], [7.919, 0.978, 3.354], [6.024, 6.255, 1.468], [3.56, 0.382, 1.857]], "N": [[9.765, 8.326, 8.995], [0.093, 5.06, 5.448], [9.363, 3.754, 10.881], [6.592, 3.765, 0.836], [2.254, 9.618, 8.311], [4.116, 9.383, 6.229], [8.423, 9.529, 6.842]], "O": [[2.032, 0.736, 6.644], [2.129, 4.995, 3.494], [8.939, 7.475, 0.334], [7.063, 7.529, 2.982], [4.878, 6.849, 10.313], [0.945, 7.752, 4.961], [7.516, 2.916, 5.3], [9.479, 7.68, 2.825], [6.445, 10.528, 5.157], [8.388, 9.088, 4.241], [6.298, 4.369, 3.424], [2.97, 5.222, 6.726], [5.529, 0.13, 0.106], [1.957, 4.88, 0.893], [8.396, 5.429, 1.758], [0.97, 0.514, 0.541], [4.825, 9.06, 8.996], [9.614, 1.044, 10.628], [1.061, 0.877, 9.023], [9.645, 0.312, 5.123], [8.622, 2.799, 2.337], [3.317, 8.906, 0.188], [7.863, 9.798, 10.503], [11.003, 10.329, 7.121], [2.852, 6.25, 8.987], [7.708, 7.046, 7.871], [10.952, 5.903, 1.636], [4.304, 0.319, 8.013], [0.4, 2.848, 3.874], [7.506, 2.154, 9.407], [1.551, 7.183, 0.573], [10.442, 9.621, 0.048], [3.792, 7.155, 2.209], [5.411, 1.848, 2.627], [5.884, 8.681, 0.494], [3.141, 1.538, 10.772], [6.47, 7.927, 5.759], [9.146, 1.125, 7.494], [6.982, 5.4, 5.9], [4.356, 0.962, 5.419], [4.277, 9.971, 3.67], [0.299, 5.598, 10.364], [7.255, 10.412, 1.978], [4.918, 3.975, 5.46], [3.753, 2.692, 7.374], [1.458, 0.659, 3.429], [1.974, 8.99, 2.529], [9.778, 7.287, 6.356], [9.99, 3.143, 8.711], [2.317, 3.254, 5.321], [9.973, 0.051, 2.138], [0.989, 4.271, 8.403], [4.25, 4.207, 1.944], [4.835, 4.413, 9.273], [0.968, 6.749, 7.391], [5.176, 6.488, 7.632], [0.856, 2.942, 10.583], [2.269, 2.598, 2.397]], "Si": [[3.866, 9.758, 7.859], [0.147, 6.677, 5.913], [5.686, 3.368, 2.199], [1.567, 1.524, 10.434], [2.64, 4.202, 2.14], [9.5, 10.877, 6.696], [9.142, 8.808, 10.457], [8.316, 3.845, 1.147], [8.998, 2.399, 9.884], [7.388, 9.255, 5.536], [2.643, 7.999, 1.442], [4.707, 8.48, 10.475], [8.98, 8.051, 7.58], [3.536, 3.804, 6.207], [9.516, 6.587, 1.584], [4.784, 10.467, 5.121], [6.48, 4.11, 5.029], [3.578, 1.176, 6.824], [10.961, 4.043, 9.85], [6.558, 6.676, 6.813], [10.438, 0.122, 0.599], [1.866, 5.486, 7.91], [6.688, 10.162, 0.533], [4.48, 5.907, 9.009], [1.301, 10.902, 7.806], [1.157, 4.172, 4.553]]}}, "notes_on_the_results": {"known_limit": "Over the 6 cells of amorphous Si₇₁La₂₀B₉ oxynitride with 11% N, 2 of the 20 B atoms have only two neighbours. The learned potential's fast quench often leaves such atoms, so boron's coordination here, and the properties that depend on it, needn't be a real glass's."}, "run_times": ["melt and quench on the learned potential PET-MAD-S 1.6 (with VASP's single points, to correct its pressure), 6 runs (102 atoms): 6,669 to 8,449 s each on 4 vCPUs (AMD EPYC).", "r²SCAN+rVV10 relaxation in VASP, 6 runs (102 atoms): 477 to 2,293 s each on 16 vCPUs (AMD EPYC).", "r²SCAN response to a field in VASP, 4 runs (102 atoms): 1,145 to 2,694 s each on 16 vCPUs (AMD EPYC, Intel Xeon).", "r²SCAN+rVV10 force constants in VASP, 4 runs (102 atoms): 893 to 1,158 s each on 16 vCPUs (AMD EPYC).", "r²SCAN+rVV10 elastic constants in VASP, 6 runs (102 atoms): 1,142 to 1,384 s each on 16 vCPUs (AMD EPYC).", "HSE06 levels in VASP, 4 runs (102 atoms): 236 to 278 s each on 16 vCPUs (AMD EPYC).", "r²SCAN optical spectrum in VASP, 4 runs (102 atoms): 598 to 1,344 s each on 16 vCPUs (AMD EPYC, Intel Xeon).", "r²SCAN response to a field in VASP (again, by damped steps, as the Born charges had missed their sum rule) (102 atoms): 2,436 s on 16 vCPUs (AMD EPYC)."]}